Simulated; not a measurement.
{"formula": "Y2Ir3PtSi4", "space_group": "P-4m2", "property": "relaxed structure and formation energy", "method": {"name": "r²SCAN", "program": "our DFT code", "known_error": "On alloys and other crystals with few anions or none in our tests, it missed measured formation enthalpies by 0.05 eV per atom and volumes by 1.5% on average. Its competing phases and elements may have used any of our builds. Put on one zero, their energies agreed within 0.13 meV per atom in nine of ten, but about one magnetic run in fifty ended in another state."}, "notes": ["A learned potential took the relaxation's first steps, and DFT finished it. No distortion of lower symmetry was looked for, except any that an order of spins or orbitals brings, so the crystal may be unstable against one.", "The values with spin–orbit coupling rest on a further run, with no atom moved. All the others leave it out. In our tests on six compounds, our DFT code and VASP differed by 0.01 eV per atom on average in the coupling's effect on the formation energy.", "The hull is built from a list of measured and predicted phases of these elements, in the same method. Most of those were relaxed by a learned potential and then loosely by DFT, which in a few left the potential's cell as it was.", "In our tests the cohesive energies of 22 transition metals missed by 0.4 eV per atom on average, and a compound carries its elements' errors in proportion.", "The states at the Fermi level are averaged over about 0.1 eV.", "A label such as Ir1 counts that element's sites, in the structure's order.", "The formation energy is relative to hcp Y (ferromagnetic in r²SCAN, unlike the real metal; the moments lower that metal by about 40 meV per Y atom), fcc Ir, fcc Pt and diamond Si.", "Our list of phases has no other structure of this formula, so none was compared."], "values": {"formation_energy_eV_per_atom": -1.136, "energy_above_hull_meV_per_atom": 51, "cohesive_energy_eV_per_atom": 6.53, "band_gap_eV": 0.0, "states_at_fermi_level_per_eV_per_atom": 0.34, "unenhanced_sommerfeld_coefficient_mJ_per_K2_per_mol_of_atoms": 0.79, "density_g_per_cm3": 10.58, "volume_Å3_per_atom": 16.67, "magnetic_order": "none", "formation_energy_with_spin_orbit_eV_per_atom": -1.123, "band_gap_with_spin_orbit_eV": 0.0, "states_at_fermi_level_with_spin_orbit_per_eV_per_atom": 0.36, "dimensions_of_bonding": 3, "is_polar": false, "nearest_neighbours_Å": {"Ir–Si": 2.34, "Pt–Si": 2.46, "Y–Ir": 3.1}, "neighbours": {"Y": "6 Ir (4 at 3.10 and 2 at 3.29 Å), 8 Si (4 at 3.13 and 4 at 3.16 Å) and 2 Pt at 3.29 Å", "Ir1": "4 Si at 2.46 Å, 4 Pt at 2.89 Å and 4 Y at 3.29 Å", "Ir2": "5 Si (1 at 2.34 and 4 at 2.41 Å) and 4 Y at 3.10 Å", "Pt": "4 Si at 2.46 Å, 4 Ir at 2.89 Å and 4 Y at 3.29 Å", "Si1 and Si2": "4 Ir at 2.41 Å, 4 Si at 2.89 Å and 4 Y at 3.16 Å", "Si3": "3 Ir (1 at 2.34 and 2 at 2.46 Å), 2 Pt at 2.46 Å and 4 Y at 3.13 Å"}, "shortest_distances_of_other_pairs_Å": {"Ir–Ir": 3.86}, "lowest_mixture_of_other_formulas": [{"formula": "YIr2Si2", "space_group": "I4/mmm", "share_of_atoms": 0.5, "formation_energy_eV_per_atom": -1.175, "structure_is_from": "the Materials Project"}, {"formula": "YIrPtSi2", "space_group": "P4/nmm", "share_of_atoms": 0.5, "formation_energy_eV_per_atom": -1.198, "structure_is_from": "OQMD"}], "energy_above_that_mixture_meV_per_atom": 51}, "structure": {"cell": {"a": 4.085, "c": 9.991}, "sites": [["Y", "2g", 0, 0.5, 0.2582], ["Ir", "1a", 0, 0, 0], ["Ir", "2g", 0, 0.5, 0.6281], ["Pt", "1b", 0.5, 0.5, 0], ["Si", "1c", 0.5, 0.5, 0.5], ["Si", "1d", 0, 0, 0.5], ["Si", "2g", 0, 0.5, 0.8626]], "relaxed_in": "r²SCAN", "before_relaxation": {"source": "a calculated one from the Alexandria database", "space_group": "P-4m2", "cell": {"a": 4.114, "c": 10.025}, "sites": [["Y", "2g", 0, 0.5, 0.2587], ["Ir", "1a", 0, 0, 0], ["Ir", "2g", 0, 0.5, 0.6274], ["Pt", "1b", 0.5, 0.5, 0], ["Si", "1c", 0.5, 0.5, 0.5], ["Si", "1d", 0, 0, 0.5], ["Si", "2g", 0, 0.5, 0.8626]]}}, "notes_on_the_results": {"notes": ["No lower state came from starting with parallel spins."]}, "run_times": {"relaxation_and_ground_state": ["The learned potential PET-MAD, first guess at the structure, which DFT may not use (10 atoms): 10 s on 4 vCPUs (AMD EPYC).", "Our DFT code, r²SCAN single point, 5 runs (10 atoms): from 9 s (196 k-points, light settings) to 23 s (576 k-points) on 4 vCPUs (AMD EPYC), summing to 78 s.", "Our DFT code, r²SCAN relaxation, 2 runs (10 atoms): 12 s (256 k-points, 6 steps) and 14 s (576 k-points, 5 steps) on 16 vCPUs (AMD EPYC).", "Our DFT code, r²SCAN single point with band energies (10 atoms, 256 k-points, bands at 148 k-points): 12 s on 16 vCPUs (AMD EPYC).", "Our DFT code, r²SCAN single point with density of states (10 atoms, 147 k-points, 1,176-point k-mesh for the density of states): 18 s on 4 vCPUs (AMD EPYC).", "Our DFT code, r²SCAN+SOC single point with density of states (10 atoms, 147 k-points, 1,176-point k-mesh for the density of states): 27 s on 16 vCPUs (AMD EPYC).", "Together these used 24 vCPU-minutes."]}}